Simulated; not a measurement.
{"formula": "CaLaFeVO6", "space_group": "Pc", "property": "magnetic ground state among collinear orders", "method": {"name": "r²SCAN+U (U = 2.5 eV on Fe and 1 eV on V)", "program": "dft", "known_error": "On oxides and halides with a U in our tests, it told rightly whether a magnet has a net moment or is an antiferromagnet in 158 of 184, missed measured ordered moments by 0.3 μB on average, and gave an order to 10 of 11 that really have none. Its competing phases and elements may have used one too. Put on one zero, their energies agreed within 0.13 meV per atom in nine of ten, but about one magnetic run in fifty ended in another state."}, "notes": ["The moments are spins alone, and a site's is that within a sphere whose radius is about 0.4 of its atom's shortest bond.", "A label such as O1 counts that element's sites, in the structure's order.", "In our tests on oxides, the gap in r²SCAN with a U missed measured ones by 0.5 eV on average, and was about as often too wide as too narrow."], "caution": "Some of these results are doubtful; see the notes after them.", "structure": {"cell": {"a": 5.472, "b": 5.54, "c": 9.368, "beta": 125.65}, "sites": [["Ca", "2a", 0, 0.2072, 0], ["La", "2a", 0.4787, 0.2789, 0.4996], ["Fe", "2a", 0.2374, 0.251, 0.7507], ["V", "2a", 0.7361, 0.2498, 0.2486], ["O", "2a", 0.0558, 0.033, 0.2877], ["O", "2a", 0.4122, 0.4581, 0.2092], ["O", "2a", 0.486, 0.0302, 0.7132], ["O", "2a", 0.5791, 0.2627, 0.0114], ["O", "2a", 0.9118, 0.2327, 0.4902], ["O", "2a", 0.9905, 0.4652, 0.793]], "relaxed_in": "r²SCAN+U (U = 2.5 eV on Fe and 1 eV on V)", "starting_structure": "a calculated one from the Materials Project"}, "values": {"magnetic_order": "antiferromagnetic", "kind_of_order_is_decided_in_this_method": true, "net_moment_μB_per_formula_unit": 0.0, "site_moments_μB": {"Fe": [3.95, -3.95], "V": [0.73, -0.73], "O1": [0.08, -0.08], "O2": [0.08, -0.08], "O3": [0.08, -0.08], "O4": [0.04, -0.04], "O5": [0.05, -0.05], "O6": [0.09, -0.09]}, "list_of_orders": [{"order": "the ground state's order (spins opposed in none of the Fe–V pairs at 3.79 Å, none at 3.82 Å, all at 3.90 Å, all of the Fe–Fe pairs at 5.45 Å and none at 5.48 Å)", "energy_meV_per_magnetic_atom": -30}, {"order": "spins opposed in half of the Fe–V pairs at 3.79 Å, half at 3.82 Å, all at 3.90 Å, half of the Fe–Fe pairs at 5.45 Å and none at 5.48 Å", "energy_meV_per_magnetic_atom": -26}, {"order": "spins opposed in none of the Fe–V pairs at 3.79 Å, none at 3.82 Å, half at 3.90 Å, half of the Fe–Fe pairs at 5.45 Å and none at 5.48 Å", "energy_meV_per_magnetic_atom": -22}, {"order": "Fe opposed to V (spins opposed in all of the Fe–V pairs at 3.79 Å, all at 3.82 Å, all at 3.90 Å, none of the Fe–Fe pairs at 5.45 Å and none at 5.48 Å)", "energy_meV_per_magnetic_atom": -17.4}, {"order": "parallel spins", "energy_meV_per_magnetic_atom": 0}]}, "ground_state": {"method": "r²SCAN+U", "program": "dft", "energy_above_hull_meV_per_atom": 18}, "notes_on_the_results": {"notes": ["By their coarse meshes of k-points, the list's energies can be several meV off.", "One compound that might be among its lowest competing phases, Ca₃Fe₂V₃O₁₂ (structure by analogy, space group Ia-3d, with 80 atoms in its primitive cell), went uncalculated, so the energy above the hull may be too low.", "The lowest calculated mixture of competing phases rests on the fitted energy of Fe, with which that metal's compounds are usually off by 0.1 eV for each of its atoms, and seldom by over 0.3. Alloys and other metal-rich compounds of Fe are left out in r²SCAN+U, and one of them might lower the mixture.", "Spins are parallel out to 3.82 Å, and opposed in all of the Fe–V pairs at 3.89 Å and in all of the Fe–Fe pairs at 5.45 Å. The spins form alternating (010) layers, 2.8 Å apart. The pairs that O bridges at over 140° are Fe–O–V at 3.79 Å (153°) and 3.82 Å (158°), all parallel; and Fe–O–V at 3.89 Å (154 to 158°), all opposed.", "This is the lowest state found from 25 collinear starts. The list's distances and energies, per Fe or V atom, are from rougher runs with fewer k-points, on the structure relaxed from parallel spins. With the two compared states relaxed and with the full k-points, this state lies 31 meV per Fe or V atom below parallel spins. The list leaves out further states, from −20 up.", "The electrons with a U may settle in several states, and this is the lowest that a search found in this cell."]}}